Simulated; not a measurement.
{"formula": "K3TmSi2O7", "space_group": "P6_3/mcm", "property": "orbital make-up of the electronic states", "method": {"name": "r²SCAN, with Löwdin's projections of the states", "program": "our DFT code", "known_error": "In our tests on 61 crystals, our DFT code and VASP agreed within 0.05 eV on a centre and 1 point on a share nine times in ten, but another choice of orbitals often changes a share by 10 to 60% of itself, and typically moves a centre by 0.1 eV, or by 0.3 for an early metal's d and 0.7 for a metal's p."}, "notes": ["Our DFT code projects the states on free atoms' orbitals, made orthogonal by Löwdin's method, and our own script averages over energy, so counts and shares are approximate.", "A shell's centre is the mean energy of the middle 80% of its filled states, over all its element's atoms, and its marks are the means around their 10% and 90% points. Its count includes its share of the bonds, so a formally empty shell has one too.", "What a shell has below the lowest energy that is counted, as in the 2s bands of N, O and F, is left out, so its count can be short.", "Energies are from the valence-band top, and states are counted down to −12 eV, or −17 for K 3p. A shell may have gaps between its marks, so its centre is a mean and needn't be a level. Weight in a distant band can pull a mark far out, and the centre too.", "The shares of the highest filled and the lowest empty state are means over any states that are degenerate with them. Those within 0.3 eV can differ, since a flatter band nearby can outweigh that state.", "The d shell of Tm is wide enough to take in part of the neighbours' states, so its weight in the filled states can be too high.", "The remaining notes are on the crystal's structure and ground state.", "Tm is calculated as trivalent, with its 4f electrons held in the core, so their moment and levels are left out. Its PAW file is pslibrary's, regenerated with an added f projector that was set by agreement with VASP.", "Tm's empty 4f level may really lie below the conduction band, and narrow the gap.", "The gap in r²SCAN is usually too narrow, unless a real 4f level lies inside it."], "caution": "Some of these results are doubtful; see the notes after them.", "values": {"filled_shells": {"K 3p": {"electrons_per_atom": 6.0, "centre_eV": -11.96, "lower_mark_eV": -12.2, "upper_mark_eV": -11.8}, "Tm 5d": {"electrons_per_atom": 1.3, "centre_eV": -2.78, "lower_mark_eV": -5.0, "upper_mark_eV": -1.1}, "Si 3p": {"electrons_per_atom": 0.9, "centre_eV": -3.74, "lower_mark_eV": -5.7, "upper_mark_eV": -1.8}, "O 2p": {"electrons_per_atom": 5.2, "centre_eV": -2.16, "lower_mark_eV": -4.9, "upper_mark_eV": -0.5}}, "shares_within_0.3_eV_of_the_valence_band_top_percent": {"O 2p": 98, "the rest": 1}, "shares_within_0.3_eV_of_the_conduction_band_bottom_percent": {"Tm 5d": 5, "O 2p": 3, "Si 3p": 1, "the rest": 92}, "shares_of_the_highest_filled_state_percent": {"O 2p": 99, "the rest": 1}, "shares_of_the_lowest_empty_state_percent": {"Tm 5d": 4, "O 2p": 1, "Si 3p": 1, "the rest": 94}}, "structure": {"cell": {"a": 9.772, "c": 14.247}, "sites": [["K", "2b", 0, 0, 0], ["K", "4c", "1/3", "2/3", 0.25], ["K", "12k", 0.3321, 0, 0.0912], ["Tm", "2a", 0, 0, 0.25], ["Tm", "4d", "1/3", "2/3", 0], ["Si", "12k", 0.3423, 0, 0.6425], ["O", "6g", 0.5896, 0, 0.25], ["O", "12k", 0.1766, 0, 0.6488], ["O", "24l", 0.1565, 0.4786, 0.5907]], "relaxed_in": "r²SCAN", "starting_structure": "a measured one from the Crystallography Open Database"}, "ground_state": {"method": "r²SCAN", "program": "our DFT code", "energy_above_hull_meV_per_atom": 0, "magnetic_order_without_4f_moments": "none"}, "notes_on_the_results": {"notes": ["The highest energy at which K 3p holds most of the states is −11.75 eV, and the next band begins 4.35 eV above that.", "The rest of the states lies in shells that aren't named, such as most elements' outer s, or in no orbital, as between the atoms. At the conduction-band bottom it is so large that the named shells are a poor description. Most metals' empty p shells aren't projected on, so their neighbours' counts and shares take in part of that weight."]}, "run_times": {"this_property": ["Our DFT code, r²SCAN single point with density of states (78 atoms, 3×3×3 k-mesh, 196-point k-mesh for the density of states): 2.5 min on 16 vCPUs (AMD EPYC)."]}}